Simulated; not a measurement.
{"formula": "SrPd6Ag6", "space_group": "Immm", "property": "electric field gradients and quadrupole couplings", "method": {"name": "r²SCAN", "program": "our DFT code", "known_error": "In our tests on 74 crystals, 83 quadrupole couplings of various elements lay typically 10% from the measured ones, and within 25% four times in five, though small ones can be far off."}, "notes": ["The gradients are for atoms at rest. Vzz is the tensor's principal value of largest size. A coupling is the size of eQVzz/h, for the isotope's tabulated quadrupole moment Q (Stone, IAEA, INDC(NDS)-0833, 2021). A site's number counts its element's sites in the structure's order."], "caution": "Some of these results are doubtful; see the notes after them.", "structure": {"cell": {"a": 5.347, "b": 9.297, "c": 9.321}, "sites": [["Sr", "2a", 0, 0, 0], ["Pd", "4j", 0.5, 0, 0.2256], ["Pd", "8k", 0.25, 0.25, 0.25], ["Ag", "4g", 0, 0.353, 0], ["Ag", "4h", 0, 0.2869, 0.5], ["Ag", "4i", 0, 0, 0.3496]], "relaxed_in": "r²SCAN", "starting_structure": "a calculated one from the Alexandria database"}, "values": {"sites": {"Sr": {"Vzz_1e21_V_per_m2": 0.95, "asymmetry": 0.69, "isotope": "87Sr", "quadrupole_coupling_size_MHz": 7.02, "highest_NQR_line_MHz": 1.12}, "Pd1": {"Vzz_1e21_V_per_m2": 3.47, "asymmetry": 0.42, "Vzz_axis": "along a", "isotope": "105Pd", "quadrupole_coupling_size_MHz": 55.4, "highest_NQR_line_MHz": 16.1}, "Pd2": {"Vzz_1e21_V_per_m2": 4.51, "asymmetry": 0.2, "Vzz_axis": "at 63° to its shortest bond (to Pd)", "isotope": "105Pd", "quadrupole_coupling_size_MHz": 72.0, "highest_NQR_line_MHz": 21.4}, "Ag1": {"Vzz_1e21_V_per_m2": -6.7, "asymmetry": 0.57}, "Ag2": {"Vzz_1e21_V_per_m2": -8.59, "asymmetry": 0.04}, "Ag3": {"Vzz_1e21_V_per_m2": 6.87, "asymmetry": 0.33}}}, "ground_state": {"method": "r²SCAN", "program": "our DFT code", "energy_above_hull_meV_per_atom": 13, "magnetic_order": "none"}, "notes_on_the_results": {"notes": ["By Löwdin's projections, Pd1's d orbitals hold 9.46 electrons, and dxy + dx²−y² − (dxz + dyz)/2 − dz² is +0.01, with z along the axis of Vzz; Pd2's d orbitals hold 9.46 electrons, and dxy + dx²−y² − (dxz + dyz)/2 − dz² is 0.00, with z along the axis of Vzz. These counts move charge from anions to cations, so they compare only between sites with like neighbours, and to about 0.03 electron. A positive imbalance makes Vzz more positive, but uneven p orbitals, which aren't counted, often outweigh it.", "The gradient at Pd1 and Pd2 is what is left of large parts that cancel. In our repeats of gradients over 0.3 × 10²¹ V/m² that passed our other checks, our DFT code's and VASP's sizes differed by over a quarter at 3 of 36 sites of Pd and 12 of 55 of Pt.", "At Sr, Ag1, Ag2 and Ag3, a coarser mesh of k-points may change the gradient by up to a quarter, or by 0.04 × 10²¹ V/m² where it is small."]}, "run_times": {"this_property": ["Our DFT code, r²SCAN single point with electric field gradients, 2 runs (13 atoms): 7 s (384 k-points) and 54 s (864 k-points) on 16 vCPUs.", "Our DFT code, r²SCAN single point (13 atoms, 384 k-points): 27 s on 16 vCPUs (Intel Xeon).", "Together these used 23 vCPU-minutes."]}}